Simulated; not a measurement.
{"formula": "Tl3Np3ZrS8", "space_group": "R-3m", "property": "electric field gradients and quadrupole couplings", "method": {"name": "r²SCAN+rVV10", "program": "dft", "known_error": "In our tests on 74 crystals, none a known magnet or with a U, 83 quadrupole couplings lay typically 10% from the measured ones, but small ones can be far off, and in four salts with nearly degenerate d orbitals Fe's Mössbauer splittings were mostly 1.6 to 3 times too large."}, "notes": ["The gradients are for atoms at rest. Vzz is the tensor's principal value of largest size. A coupling is the size of eQVzz/h, for the isotope's tabulated quadrupole moment Q (Stone, IAEA, INDC(NDS)-0833, 2021). A site's number counts its element's sites in the structure's order.", "Spin–orbit coupling is left out, which can move the gradients at and beside Tl and Np. In our tests it moved some heavy elements' by next to nothing, and Bi's in Bi₂Se₃ by over half.", "We haven't compared a gradient at Tl with measurement, so the known error doesn't cover it.", "The gradients are those of the magnetic state, whose order, uneven filling of the orbitals or slight distortion can give a site a gradient or an asymmetry that the structure's symmetry forbids. Where it makes a site's atoms differ, the largest is given. An NQR line leaves out the hyperfine field of that order, which would split it.", "The remaining notes are on the crystal's structure and ground state.", "A partly filled 5f shell has several states in r²SCAN, and a calculation can end in one that is up to 0.1 eV per atom above the lowest, with another gap and another ranking of the magnetic orders.", "The ground state's moments on neptunium are the spins alone, without the orbital moments that spin–orbit coupling brings. The real moments on neptunium, and their order, may be quite different, or they may vanish.", "r²SCAN puts the filled 5f levels of neptunium too high and the empty ones too low, so the real gap may be much wider than r²SCAN's.", "With spin–orbit coupling a gap in r²SCAN+rVV10 is usually too narrow, so it needn't be nearer the real one than the gap without.", "r²SCAN+rVV10 can choose the wrong magnetic order, or give one to a crystal that really has none."], "caution": "Some of these results are doubtful; see the notes after them.", "structure": {"cell": {"a": 8.034, "c": 22.322}, "sites": [["Tl", "9d", 0.5, 0, 0.5], ["Np", "9e", 0.5, 0, 0], ["Zr", "3a", 0, 0, 0], ["S", "6c", 0, 0, 0.2655], ["S", "18h", 0.1556, 0.8444, 0.0649]], "relaxed_in": "r²SCAN+rVV10", "starting_structure": "a calculated one from the Alexandria database"}, "values": {"sites": {"Tl": {"Vzz_1e21_V_per_m2": -7.38, "asymmetry": 0.18}, "Np": {"Vzz_1e21_V_per_m2": null}, "Zr": {"Vzz_1e21_V_per_m2": 0.43, "asymmetry": 0.0, "isotope": "91Zr", "quadrupole_coupling_size_MHz": 1.81, "highest_NQR_line_MHz": 0.544}, "S1": {"Vzz_1e21_V_per_m2": 2.33, "asymmetry": 0.0, "Vzz_axis": "along c", "isotope": "33S", "quadrupole_coupling_size_MHz": 3.91, "highest_NQR_line_MHz": 1.96}, "S2": {"Vzz_1e21_V_per_m2": 1.25, "asymmetry": 0.8, "Vzz_axis": "at 78° to its shortest bond (to Zr)", "isotope": "33S", "quadrupole_coupling_size_MHz": 2.1, "highest_NQR_line_MHz": 1.16}}}, "ground_state": {"method": "r²SCAN+rVV10", "program": "dft", "energy_above_hull_meV_per_atom": 45, "magnetic_order": "ferromagnetic", "kind_of_order_is_decided_in_this_method": false}, "notes_on_the_results": {"notes": ["In 10²¹ V/m², Vzz comes out as +20.3 (asymmetry 0.03) at Np. That isn't given as a value, since the f shell may be partly filled, and this calculation can't be relied on for which of its orbitals are filled.", "By Löwdin's projections, S1's p orbital along the axis of Vzz holds 1.50 electrons, and the two across it 1.55 each on average; S2's p orbital along the axis of Vzz holds 1.52 electrons, and the two across it 1.57 each on average. These counts move charge from anions to cations, so they compare only between sites with like neighbours, and to about 0.03 electron. In our tests an imbalance of under 0.2 electron followed the gradient poorly.", "Where the asymmetry is near 1, Vzz's sign and axis say little.", "The remaining notes are on the crystal's structure and ground state.", "The magnetic order is undecided, since the lowest states are too close to rank with confidence.", "The gap depends on the order: in r²SCAN+rVV10 and on the same k-points, another state, with opposed spins and no net moment, has a gap that is 0.07 eV wider."]}, "run_times": {"this_property": ["r²SCAN+rVV10 single point with electric field gradients (15 atoms, 100 k-points, spin-polarised): 5.6 min on 16 vCPUs (Intel Xeon).", "r²SCAN+rVV10 single point (15 atoms, 100 k-points, spin-polarised): 5.3 min on 16 vCPUs (Intel Xeon).", "Together these used 2.9 vCPU-hours."]}}